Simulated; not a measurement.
{"formula": "Cs2RhOCl5", "space_group": "Cmcm", "property": "altermagnetism and spin splitting", "method": {"name": "r²SCAN+rVV10", "program": "dft", "known_error": "Its classing of a given order agreed with a second analysis for all 137 antiferromagnets in our tests, so it is as sure as the calculated order and structure."}, "notes": ["These values belong to the calculated collinear order, which may well not be the real one, and another order would have others.", "The remaining notes are on the crystal's structure and ground state.", "Without a U, the gap in r²SCAN+rVV10 of a compound with moments on an open d shell can be several times too narrow.", "r²SCAN+rVV10 can choose the wrong magnetic order, or give one to a crystal that really has none."], "caution": "The crystal's structure or ground state is in some doubt; see the notes after the results.", "values": {"is_altermagnet": false, "largest_spin_moment_within_a_sphere_μB": 0.88}, "structure": {"cell": {"a": 7.13, "b": 16.374, "c": 8.41}, "sites": [["Cs", "4c", 0, 0.0315, 0.25], ["Cs", "4c", 0, 0.7292, 0.25], ["Rh", "4c", 0, 0.3896, 0.25], ["O", "4c", 0, 0.497, 0.25], ["Cl", "4c", 0, 0.2431, 0.25], ["Cl", "16h", 0.2337, 0.3838, 0.0526]], "relaxed_in": "r²SCAN+rVV10", "starting_structure": "a calculated one from the Materials Project"}, "ground_state": {"method": "r²SCAN+rVV10", "program": "dft", "energy_above_hull_meV_per_atom": 65, "magnetic_order": "antiferromagnetic"}, "notes_on_the_results": {"notes": ["In the calculated order, spins are opposed in all of the Rh–Rh pairs at 5.55 Å and in all at 7.13 Å. The real crystal's pattern can be another.", "It isn't an altermagnet, since a translation takes one spin's atoms to the other's, which makes the two spins' bands the same at every k-point. None of the orders that were searched is one.", "The remaining notes are on the crystal's structure and ground state.", "The ground state leaves out spin–orbit coupling, which is strong on Rh, and can change or remove the moments, and with them the order and any gap."]}}